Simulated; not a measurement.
{"formula": "Ca2FePtO6", "space_group": "P2_1/c", "property": "magnetic moments under pressure", "method": {"name": "r²SCAN+U (U = 2.5 eV on Fe), from cells of slightly less and more volume with the shape and atoms relaxed, at 0 K", "program": "dft", "known_error": "In our tests of r²SCAN on three strongly magnetic metals, the net moment's fall with pressure was within 12% of the measured one in two of them, but three times too small in YFe₂, and in 29 crystals whose d ln m/d ln V was 1 or more, another meta-GGA found no magnetic order in half, and typically differed by a factor of two in the rest."}, "notes": ["The values leave out spin–orbit coupling.", "The remaining notes are on the crystal's structure and ground state.", "r²SCAN+U can choose the wrong magnetic order, or give one to a crystal that really has none."], "caution": "The crystal's structure or ground state is in some doubt; see the notes after the results.", "values": {"log_moment_slope_with_log_volume": 0.58, "hydrostatic_bulk_modulus_GPa": 172}, "structure": {"cell": {"a": 5.378, "b": 5.535, "c": 9.346, "beta": 125.05}, "sites": [["Ca", "4e", 0.2639, 0.0564, 0.75], ["Fe", "2a", 0, 0, 0], ["Pt", "2d", 0.5, 0, 0.5], ["O", "4e", 0.1577, 0.0266, 0.2503], ["O", "4e", 0.2487, 0.703, 0.0483], ["O", "4e", 0.3499, 0.2038, 0.0476]], "relaxed_in": "r²SCAN+U (U = 2.5 eV on Fe)", "starting_structure": "a calculated one from the Alexandria database"}, "ground_state": {"method": "r²SCAN+U", "program": "dft", "energy_above_hull_meV_per_atom": 21, "magnetic_order": "antiferromagnetic"}, "notes_on_the_results": {"notes": ["With 2% less and more volume (steps of 0.02 in ln V), and the shape and atoms relaxed, in the same magnetic order, the pressure changes by +3.59 and −3.31 GPa, which is a bulk modulus of 172 GPa. Each 1% of volume changes a by 0.37%, b by 0.30% and c by 0.35%, and the angles too.", "The integral of the spin density's size, which is 0.50 μB per atom, changes by −1.26% when squeezed and by +1.07% when stretched, so d ln m/d ln V is 0.58.", "The remaining notes are on the crystal's structure and ground state.", "The crystal comes out as a metal with its U, which suits insulators: a U favours moments, and an order of charges or orbitals that would open a gap can be missed."]}, "run_times": {"this_property": ["r²SCAN+U relaxation in a fixed cell, 9 runs (40 atoms, 224 k-points, spin-polarised): from 4.5 min (1 step) to 11 min (5 steps) on 16 vCPUs (AMD EPYC), summing to 67 min."]}}